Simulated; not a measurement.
{"formula": "NbAu", "space_group": "Cmme", "property": "optical response and colour of a metal", "method": {"name": "r²SCAN", "program": "dft", "known_error": "In our tests on 21 metals, its reflectance near 633 nm missed the measured one by 4 percentage points in the median, but by 19 to 28 in copper, TiN and AuAl₂, and in an earlier test by 38 in VN."}, "notes": ["The spectrum is that of independent particles, without local fields or spin–orbit coupling. The free electrons' damping isn't calculated, but taken as 0.1 eV. The transitions between bands are smeared by 0.1 eV, and their lifetimes, which would smooth peaks and dips, are left out.", "A reflectance is a flat surface's at normal incidence, and the colour is that of its mirror reflection in daylight. They and ε are means over polarisations. The film is free-standing and has that mean ε, and the sunlight is AM1.5G. The sphere is far smaller than the wavelength, and a value for a range is a mean over photon energy.", "r²SCAN puts the filled d bands of Au too high, so any transitions from them begin too low, in a true metal by some tenths of an eV.", "The lowest plasmon is taken as the first energy at which ε₁ rises through zero with an ε₂ under 2, or under 5 if that zero is sharp. The strongest peak of energy loss can lie far higher. Over 8 eV ε₁ often grazes zero, so the plasmon can be many eV wide, and another zero could have counted. Its energy hasn't been tested against measurement."], "structure": {"cell": {"a": 3.684, "b": 4.31, "c": 8.896}, "sites": [["Nb", "4g", 0, 0.25, 0.1273], ["Au", "4g", 0, 0.25, 0.6296]], "relaxed_in": "r²SCAN", "starting_structure": "a calculated one from the Alexandria database"}, "values": {"unscreened_plasma_energy_of_free_electrons_eV": 6.35, "least_unscreened_plasma_energy_over_polarisations_eV": 5.04, "polarisation_of_plasmon_and_onset": "along a", "lowest_plasmon_eV": 13.02, "interband_onset_eV": null, "reflectance_percent": {"450 nm": 59, "550 nm": 56, "633 nm": 60, "650 nm": 61}, "permittivity_at_633_nm": {"ε1": -5.2, "ε2": 21}, "interband_ε2": {"0.5 eV": 47, "0.75 eV": 38, "1 eV": 35, "1.25 eV": 36, "1.5 eV": 30, "2 eV": 21, "3 eV": 15, "5 eV": 9.9}, "plasmonic_quality_−ε1/ε2_at_633_nm": 0.24, "colour_CIELAB": {"L*": 80, "a*": 2, "b*": -1, "C*": 3}, "sunlight_absorbed_by_an_opaque_piece_percent": 35, "daylight_through_a_10_nm_film_percent": 21, "width_of_hyperbolic_range_eV": 0.0, "absorption_of_a_small_sphere_in_water_um2_per_um3": {"400 to 700 nm": 14, "700 to 1350 nm": 4.1}, "mean_interband_ε2_from_800_to_2500_nm": 36}, "ground_state": {"method": "r²SCAN", "program": "dft", "energy_above_hull_meV_per_atom": 41, "magnetic_order": "none"}, "notes_on_the_results": {"notes": ["The free electrons' plasma energy is 6.35 eV (7.2 along a, 6.6 along b and 5.0 along c). The plasmon is given for light polarised along a, where the crystal conducts best. That polarisation's ε₁ first rises through zero at 3.38 eV, but with an ε₂ of 13 that is too damped to count as a plasmon. The lowest zero that is sharp, or has little loss, is the plasmon at 13.02 eV.", "For light polarised along a, the ε₂ of the transitions between bands is already over 1 at 0.3 eV, the lowest energy that is looked at, so no onset is given. A clear window, in which it stays under 1 just above the plasmon, is looked for only where the plasmon lies under 5 eV.", "At 633 nm, depending on the polarisation, it reflects 58% along a, 61% along b and 61% along c, a contrast of 3 points.", "The absorption of a small sphere of it in water has no strong, clear peak between 0.5 and 5 eV, but rises to 51 μm² per μm³ by 5 eV. The sphere's plasmon needs ε₁ near −3.5 and a small ε₂.", "From 3.39 eV to 4.76 eV, ε₁ is negative for one polarisation and positive for another, and that is the widest of several such stretches. But to count as hyperbolic it has to be larger in size than ε₂ in both, and no such range is 0.05 eV wide. Within that stretch it comes nearest at 4.00 eV, where ε is −2.8 + 18i along a, −7.3 + 12i along b and 2.9 + 10i along c."]}, "run_times": {"this_property": ["r²SCAN single point with independent-particle optics (4 atoms, 864 k-points, 32 empty bands, k·p interpolation between the k-points): 8.9 min on 4 vCPUs (AMD EPYC)."]}}